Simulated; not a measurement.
{"formula": "LiDyO2", "space_group": "P2_1/c", "property": "Bader charges", "method": {"name": "r²SCAN, with Bader's analysis of the density", "program": "our DFT code", "known_error": "In our tests on ten compounds of lanthanides with 4f in the core, our DFT code's charge on the lanthanide was 0.03 to 0.08 e higher than VASP's, and no other element's differed by more."}, "notes": ["Sites are numbered by element in the order of the structure's list, and are given only where an element's atoms differ by 0.05 e or more.", "A Bader charge is not an oxidation state: in a salt it's usually smaller, and in an alloy it also counts how the atoms share the space.", "Our own script averages the atoms' charges, and gives any maximum of the density on a bond between two like atoms of a non-metal or metalloid to those atoms.", "The remaining notes are on the crystal's structure and ground state.", "A real form can lie above another if it is made at high pressure or temperature. DFT can also misrank two forms, as r²SCAN puts rutile above anatase, and hcp Co above bcc.", "Dy is calculated as trivalent, with its 4f electrons held in the core, so their moment and levels are left out. Its PAW file is pslibrary's, regenerated with an added f projector that was set by agreement with VASP.", "The gap in r²SCAN is usually too narrow, but the 4f levels that are left out, above all Pr's and Tb's, can really lie inside a wide gap, and make the real one narrower still."], "caution": "The crystal's structure or ground state is in some doubt; see the notes after the results.", "structure": {"cell": {"a": 6.207, "b": 6.085, "c": 6.314, "beta": 119.75}, "sites": [["Li", "4e", 0.2018, 0.1594, 0.4251], ["Dy", "4e", 0.2696, 0.6321, 0.526], ["O", "4e", 0.0491, 0.6068, 0.7365], ["O", "4e", 0.4834, 0.1784, 0.1436]], "relaxed_in": "r²SCAN", "starting_structure": "a calculated one from the Materials Project"}, "values": {"mean_charges_e": {"Li": 0.89, "Dy": 2.14, "O": -1.51}, "charges_of_unlike_sites_e": {"O1": -1.54, "O2": -1.49}, "mean_basin_volumes_Å3": {"Li": 3.4, "Dy": 13.8, "O": 17.3}}, "ground_state": {"method": "r²SCAN", "program": "our DFT code", "energy_above_hull_meV_per_atom": 13, "magnetic_order_without_4f_moments": "none"}, "notes_on_the_results": {"notes": ["The remaining notes are on the crystal's structure and ground state.", "The crystal lies 13 meV per atom above another structure of this formula, one from the Materials Project in space group Pnma."]}, "run_times": {"this_property": ["Our DFT code, r²SCAN single point with Bader charges (16 atoms, 180 k-points): 17 s on 16 vCPUs (AMD EPYC)."]}}